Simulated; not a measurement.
{"formula": "IrCuZn2", "space_group": "P4/mmm", "property": "Bader charges", "method": {"name": "r²SCAN, with Bader's analysis of the density", "program": "our DFT code", "known_error": "In our tests on over 100 crystals, our DFT code's and VASP's mean charges of an element differed by 0.01 e in the median, and by about 0.3 e at most, in perchlorates, where our DFT code's match a calculation with all the electrons."}, "notes": ["A Bader charge is not an oxidation state: in a salt it's usually smaller, and in an alloy it also counts how the atoms share the space.", "Our own script averages the atoms' charges, and gives any maximum of the density on a bond between two like atoms of a non-metal or metalloid to those atoms.", "Electrons between the atoms, as in an electride, count as an atom's unless the density has a maximum there.", "The values leave out spin–orbit coupling."], "values": {"mean_charges_e": {"Ir": -0.87, "Cu": 0.05, "Zn": 0.41}, "mean_basin_volumes_Å3": {"Ir": 18.6, "Cu": 11.6, "Zn": 10.9}}, "structure": {"cell": {"a": 3.824, "c": 3.563}, "sites": [["Ir", "1a", 0, 0, 0], ["Cu", "1c", 0.5, 0.5, 0], ["Zn", "2e", 0, 0.5, 0.5]], "relaxed_in": "r²SCAN", "starting_structure": "a calculated one from the Alexandria database"}, "ground_state": {"method": "r²SCAN", "program": "our DFT code", "energy_above_hull_meV_per_atom": 0, "magnetic_order": "none"}, "run_times": {"this_property": ["Our DFT code, r²SCAN single point with Bader charges (4 atoms, 3,888 k-points): 19 s on 4 vCPUs (AMD EPYC)."]}}